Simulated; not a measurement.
{"formula": "CsLaHgS3", "space_group": "Cmcm", "property": "effective masses", "method": {"name": "r²SCAN+rVV10 without spin–orbit coupling or phonons, as the bare bands' conductivity masses, averaged over each edge's carriers at 300 K", "program": "The DFT code and BoltzTraP2 26.3.1", "known_error": "In our tests against HSE06 with spin–orbit coupling, r²SCAN's mean masses were 8% off for the electrons of 12 semiconductors and 13% off for the holes of nine, which were mostly too light."}, "notes": ["A carrier's mass is the harmonic mean over directions.", "The distance to the next band is the least at one k-point, among the states within 0.1 eV of the edge.", "Spin–orbit coupling on its heavy atoms can change the masses markedly.", "The remaining notes are on the crystal's structure and ground state.", "The gap in r²SCAN+rVV10 is typically 20 to 30% too narrow, by our tests."], "structure": {"cell": {"a": 4.309, "b": 15.192, "c": 11.081}, "sites": [["Cs", "4c", 0, 0.2625, 0.25], ["La", "4a", 0, 0, 0], ["Hg", "4c", 0, 0.5502, 0.25], ["S", "4c", 0, 0.9437, 0.25], ["S", "8f", 0, 0.3762, 0.5503]], "relaxed_in": "r²SCAN+rVV10", "starting_structure": "a calculated one from the Open Quantum Materials Database"}, "values": {"electron_mass_mₑ": 0.39, "electron_masses_by_direction_mₑ": {"along a": 0.32, "along c": 0.33, "along b": 0.6}, "electron_density_of_states_mass_mₑ": 0.38, "effective_density_of_conduction_states_at_300_K_per_cm3": 5.9e+18, "conduction_bottom_at": "Γ", "distance_to_the_next_conduction_band_eV": 0.66, "hole_mass_mₑ": 2.3, "hole_masses_by_direction_mₑ": {"along b": 1.6, "along a": 2.5, "along c": 3.6}, "hole_density_of_states_mass_mₑ": 3.4, "effective_density_of_valence_states_at_300_K_per_cm3": 1.5e+20, "valence_top_at": "Γ", "distance_to_the_next_valence_band_eV": 0.0}, "ground_state": {"method": "r²SCAN+rVV10", "program": "dft", "energy_above_hull_meV_per_atom": 4, "magnetic_order": "none"}, "run_times": {"this_property": ["r²SCAN+rVV10 single point with band energies, 6 runs (12 atoms, 24 k-points): from 11 s (bands at 42 k-points) to 47 s (bands at 219 k-points) on 16 vCPUs (Intel Xeon), summing to 2.4 min.", "BoltzTraP2, band interpolation and Boltzmann transport (12 atoms, 6 bands, 618 irreducible k-points): 17 s on 4 vCPUs (AMD EPYC).", "Together these used 39 vCPU-minutes."]}}